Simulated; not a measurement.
{"property": "XPS core-level shifts at a defect", "host": "silicon", "formula": "Si", "space_group": "Fd-3m", "defect": "Sn on a site of Si next to Zn on a site of Si", "symbol": "Sn_Si–Zn_Si(0)", "charge": 0, "series": ["Core-level shifts of the host's atoms around a guest on a site of Si next to Zn on a site of Si in silicon"], "method": "Every value is calculated by DFT, and not measured, in the plane-wave PAW program VASP 6.6.1. The cell has 216 sites, on a lattice from r²SCAN in our DFT code, with one mean-value k-point, a cutoff of 320 eV, a finer grid for the density than usual and the PAW files Si_GW, Sn_d and Zn. The start is the lowest state of this charge in an earlier search of many sites, shapes and spins, in r²SCAN and HSE06. Its relaxation is in the meta-GGA r²SCAN, as a closed shell. That state's bonds, charges and core levels are used to choose at most three atoms, within 5.5 Å of the defect. On that structure, r²SCAN, the screened hybrid HSE06 and the GGA PBEsol give each one's binding energy as the difference of two total energies (ΔSCF), without and with a whole core hole. Its electron leaves the cell, the valence electrons relax, and the atoms and the other core electrons are held. The hole has no spin, and there is no spin–orbit coupling. Such an energy holds a constant of the PAW file, so only its shift is given, from a reference in the same supercell. Our own code aligns each cell with the perfect one by its far atoms' core levels, and takes out the potential of a charged defect's images, as Kumagai and Oba's point charges (Phys. Rev. B 89, 195205) in the crystal's calculated static permittivity. The warm-ups start from neutral atoms' density, which in a charged cell draws a harmless warning from VASP's mixer (BRMIX).", "definitions": "A positive shift is to a higher binding energy. It's that between two peaks of one sample, with one Fermi level, in the limit of few defects. A defect that moves the Fermi level also moves all the peaks together, which isn't counted. A charged defect's own potential is counted, with no screening by free carriers or by a nearby defect of the other sign. The initial-state part is from the Kohn–Sham core level in the ground state, and the screening part is the rest, which is negative where the electrons screen the hole better than at the reference. The final state is the one that an SCF with a closed shell reached, and there are no satellites, widths or intensities. Few atoms lie beside a dilute defect, so a shift doesn't show that its peak could be seen. A small v is a vacancy.", "lab_check": "This method missed its lab check, whose mark was a mean miss of 25%. On 36 shifts of a host's atom with one or two known bonds changed, r²SCAN's mean miss was 0.63 eV, or 56% of the measured shifts' mean size (59% in HSE06 and 52% in PBEsol). Of the 34 that were measured at 0.3 eV or more, it gave 33 the right sign and 1 almost no shift, but it gave the smaller shift of Si–H in silicon the wrong sign. All are lines of O, C, Si, Ge or As, so no metal's line was checked, and none was measured at a lone defect in a bulk crystal. They are of the same bond at a surface, at an interface or in a film, where its strain, screening and charge differ. Our shift was too large in 13 of the 14 where our defect was charged (mostly O–H), and too small in 15 of the 22 where it was neutral. On 6 shifts between two forms of a guest, mostly in heavily doped or implanted samples, r²SCAN's mean miss was 2.55 eV (89%), with every sign right. Most of that miss is from two shifts in SiO₂ between forms of opposite charge, which it made about 2.5 times too large.", "known_error": "In our tests in r²SCAN, a cell about twice as large moved 35 shifts at 16 charged defects by a mean 0.02 eV (1.5% of their mean size) and at most 0.08, and 12 shifts at 6 neutral ones by a mean 0.04 eV (6%) and at most 0.15, at a deep defect in silicon. A cutoff of 600 eV with harder PAW files for the light elements moved 20 shifts by a mean 0.01 eV (0.7%). Like atoms' core levels in the perfect cells differ by up to 0.04 eV, and mostly by under 0.01, so a shift of under 0.1 eV means little. Searching 61 defects again, with three times the random moves, found a lower state at 7 of their 183 stable charges (4%).", "notes": ["With one k-point, atoms that should be alike beside a deep defect in silicon can differ in their places and shifts, and the most shifted of them is the one given. ", "In our tests on a few gas molecules, the frozen core of this PAW file for Si made Si 2p shifts about 10% larger than all-electron ΔSCF's in PySCF with bonds to F or Cl, and about 20% with bonds to O."], "lines": [{"line": "Sn 3d", "atom": "Sn1", "which": "the defect's own Sn", "neighbours_in_r²SCAN": "3 Si at 2.53 to 2.55 Å and 1 Zn at 2.69 Å", "against": "the line of Sn_Si(0) in the same crystal", "no_value": {"r²SCAN": "With the core hole, the far atoms feel about half of the usual charge or less, by a rough test of ours. So unless a filled defect level is only polarised, the valence band may have given the defect much of an electron, leaving a hole spread over the cell, whose energy this cell can't give."}}, {"line": "Zn 2p", "atom": "Zn2", "which": "the defect's own Zn", "neighbours_in_r²SCAN": "3 Si at 2.31 to 2.33 Å and 1 Sn at 2.69 Å", "against": "the line of Zn_Si(-2) in the same crystal", "no_value": {"r²SCAN": "With the core hole, the far atoms feel about half of the usual charge or less, by a rough test of ours. So unless a filled defect level is only polarised, the valence band may have given the defect much of an electron, leaving a hole spread over the cell, whose energy this cell can't give."}}, {"line": "Si 2p", "atom": "Si3", "which": "the Si whose bonds the defect changes most, or one of several such, which is on or near a site of its own, 2.3 Å from the nearest part of the defect", "neighbours_in_r²SCAN": "1 Zn at 2.31 Å and 3 Si at 2.34 to 2.36 Å", "against": "the line of Si in the perfect crystal", "agreement_between_methods": "The three methods agree on the sign. They span 0.06 eV, or 9% of their mean size.", "parts_in_r²SCAN_eV": {"screening": -0.06}, "alignment_and_images_included_in_r²SCAN_eV": -0.01, "reference_sites_in_r²SCAN": [{"neighbours": "4 Si at 2.36 Å"}]}], "structure_in_r²SCAN": {"shape": "One Sn lies on a 4-fold site of Si, with 3 Si at 2.53 to 2.55 Å and 1 Zn at 2.69 Å. One Zn lies 0.38 Å from a 4-fold site of Si, with 3 Si at 2.31 to 2.33 Å and 1 Sn at 2.69 Å. Those two atoms are 2.69 Å apart.", "largest_force_eV_per_Å": 0.02, "triplet_above_the_closed_shell_at_this_structure_and_k_point_eV": 0.24, "references": {"Sn_Si(0)": "One Sn lies on a 4-fold site of Si, with 4 Si at 2.53 Å.", "Zn_Si(-2)": "One Zn lies on a 4-fold site of Si, with 4 Si at 2.34 Å."}, "primitive_cell_Å": ["0.0000 2.7221 -2.7221", "-2.7221 -2.7221 0.0000", "0.0000 2.7221 2.7221"], "supercell_matrix": [[-3, -6, -3], [-3, 0, 3], [-3, 0, -3]], "nearest_image_Å": 16.3}, "run_times": ["r²SCAN relaxation in VASP, with core levels and a triplet's single point, 3 runs (216 atoms): 569 to 1,458 s each on 16 vCPUs (AMD EPYC, Intel Xeon).", "r²SCAN relaxation of the perfect cell in VASP, with core levels (216 atoms): 389 s on 16 vCPUs (AMD EPYC).", "r²SCAN single point in VASP, and its Bader charges in critic2 (216 atoms): 1,097 s on 16 vCPUs (AMD EPYC).", "r²SCAN single points without a core hole and with each, in VASP, from a semilocal warm-up, 4 runs (216 atoms): 480 to 2,830 s each on 16 vCPUs (AMD EPYC).", "HSE06 single point without a core hole, in VASP, from a semilocal warm-up, 2 runs (216 atoms): 1,263 to 1,510 s each on 16 vCPUs (AMD EPYC).", "HSE06 single point with a core hole, in VASP, from a semilocal warm-up, 2 runs (216 atoms): 1,103 to 1,144 s each on 16 vCPUs (AMD EPYC).", "PBEsol single points without a core hole and with each, in VASP, from a semilocal warm-up, 2 runs (216 atoms): 772 to 944 s each on 16 vCPUs (AMD EPYC, Intel Xeon).", "PBEsol single point without a core hole, in VASP, from a semilocal warm-up (216 atoms): 176 s on 16 vCPUs (AMD EPYC)."]}